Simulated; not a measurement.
{"formula": "La2Co2AlC", "space_group": "Immm", "property": "plasma frequency and Fermi velocity", "method": {"name": "r²SCAN", "program": "The DFT code and BoltzTraP2 26.3.1", "known_error": "In our tests on 28 metals, its plasma frequencies missed the measured ones by 13% in the median and were mostly too high, most of all in the magnets Fe and FeSn, at 1.7 and 2.6 times the measured."}, "notes": ["BoltzTraP2 interpolated the bands from 2037 irreducible k-points. The sums over the Fermi surface are at 300 K, without spin–orbit coupling, averaged over magnetic domains. The plasma frequency is Drude's, unscreened. All electrons are taken to have one mean free path λ, which isn't calculated. Correlations that make electrons heavier are left out.", "These are the figures of the magnetic order that is given, and can change much with that order."], "caution": "The crystal's structure or ground state is in some doubt; see the notes after the results.", "values": {"plasma_frequency_eV": 2.27, "rms_fermi_velocity_1e5_m_per_s": 2.54, "resistivity_times_mean_free_path_1e-16_ohm_m2": 26.8, "lowest_plasma_frequency_eV": 2.07, "highest_plasma_frequency_eV": 2.53, "resistivity_times_mean_free_path_along_best_axis_1e-16_ohm_m2": 22.6, "resistivity_times_mean_free_path_along_worst_axis_1e-16_ohm_m2": 30.7}, "structure": {"cell": {"a": 4.216, "b": 6.024, "c": 9.065}, "sites": [["La", "4i", 0, 0, 0.3109], ["Co", "4g", 0, 0.2056, 0], ["Al", "2b", 0, 0.5, 0.5], ["C", "2d", 0.5, 0, 0.5]], "relaxed_in": "r²SCAN", "starting_structure": "a calculated one, made by putting other elements into a structure from the Materials Project or the Crystallography Open Database and relaxing it with the learned potential PET-OMat"}, "ground_state": {"method": "r²SCAN", "program": "dft", "energy_above_hull_meV_per_atom": 0, "magnetic_order": "antiferromagnetic"}, "notes_on_the_results": {"notes": ["The plasma frequency is 2.53 eV along a, 2.18 along c and 2.07 along b, with a root mean square of 2.27. On their own k-mesh, these sums have 0.58 states per eV and atom at the Fermi level.", "The resistivity times λ is 22.6 × 10⁻¹⁶ Ω m² along a, 28.3 along c and 30.7 along b, with a harmonic mean of 26.8.", "The remaining notes are on the crystal's structure and ground state.", "DFT often gives a metal weak moments that the real one lacks, so this one's may not be real."]}, "run_times": {"this_property": ["r²SCAN single point with band energies, 11 runs (12 atoms, 384 k-points, spin-polarised): from 33 s (bands at 107 k-points) to 82 s (bands at 509 k-points) on 16 vCPUs (AMD EPYC), summing to 12 min.", "BoltzTraP2, band interpolation and Boltzmann transport, 4 runs (12 atoms, 16 bands): from 4 s (107 irreducible k-points) to 27 s (2,037 irreducible k-points) on 4 vCPUs (AMD EPYC), summing to 42 s.", "Together these used 3.2 vCPU-hours."]}}